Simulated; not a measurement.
{"step": "Mo(CO)6* → Mo(CO)5* + CO*", "covered_by": "Si*, 26 in the cell, or 15.7 a nm²", "face": "tetragonal MoSi₂(112)", "about": "Part of a network of reactions for the thermal atomic layer deposition of MoSi2 on itself. The slab was cut from the crystal at rev-vdW-DF2's lattice (a = 3.215, c = 7.867 Å), and is 8.3 Å thick, with its lowest 57% of atoms held and Si outermost. In rev-vdW-DF2 it had the lowest surface energy of 19 endings of 9 low-index faces that aren't polar, each in its smallest cell, at chemical potentials midway between those of the film's equilibria with its two neighbouring solids. In rev-vdW-DF2's tests of this slab with Cl, CO and an adatom, a finer k-mesh than the energies' moved an energy of adsorption by up to 0.02 eV (1.8%), a wider cell (where the site was the same) by 0.03 eV (2.3%), and more held layers by 0.09 eV (7.4%), where the percentages are of those energies' mean size. Its outer atoms shift off their symmetric places, in patterns that lie within 0.02 eV a cell of one another. The film is taken to be this form of the crystal, though it may grow in another, or be amorphous.", "method": "Plane-wave PAW DFT in our DFT code. rev-vdW-DF2 made the structures and vibrations, from starts that learned potentials proposed, and r²SCAN+rVV10, optB88-vdW and RPBE are single points on those structures. optB88-vdW is close kin to rev-vdW-DF2, so their agreement shows little. RPBE has no dispersion, so it binds large fragments too weakly, to the slab and to each other. A star marks what is adsorbed. Energies are electronic, with no zero-point energy unless they say so. PET-MAD ran with D3 dispersion. The slab is Mo32Si80, with its lowest 64 atoms held, in a cell of 1.65 nm² by 30 Å, with a dipole correction. Its k-mesh is 2×2 shifted for structures and 2×2 shifted for energies, which are extrapolated from a Gaussian smearing of 0.2 eV. Each energy had a search for lower electronic states. rev-vdW-DF2's also tested for a magnet, and the other methods have spin only where it found one. In a bond or a structure the slab's atoms are marked (s) and the layer's (l), and z is from the slab's highest atom under the layer alone. Atoms count as bonded within 1.22 times the sum of their covalent radii plus 0.1 Å, and hollows of different stacking aren't told apart. Wavenumbers are with the slab held still, so by the reduced mass the stretch of a bond to one of its atoms is too low, by up to about half where that atom is much the lighter. The layer is held still too, so the stretch of a heavy atom's bond to one of its light atoms can be several times too low. The layer serves as the surface. Its atoms stay near their places in the lowest arrangement found in which all touch the slab, and none of the slab's moves by over about 1.8 Å. Each energy is taken against that layer alone. Whatever the equation names is added to the whole layer. Whether such a layer would form, or last at a process's temperature, isn't tested here. Each reactant and product is at its lowest found, in a cell of its own with the whole layer.", "the_layer_alone_in_rev-vdW-DF2": {"copies_by_their_bonds": {"Si to 1 Si": 10, "Si to 1 Mo and 2 Si": 4, "Si to 1 Mo and 3 Si": 4, "Si to 1 Mo and 4 Si": 2, "Si to 2 Si": 2, "Si to 1 Mo and 1 Si": 2, "Si to 4 Si": 1, "Si to 3 Si": 1}, "contacts_of_bonding_length_between_copies": {"Si–Si": 41}, "it_rebuilds_the_face": "It moves atoms of the slab by up to about 1.4 Å."}, "search": "The learned potential PET-MAD began 18 scans and 40 guesses with the bonds half made, and refined the lowest. Another search began from a low pose of Mo(CO)6* that DFT had relaxed. DFT tried only the lowest few paths, and a lower one may exist. Moves between sites are taken to be faster than the step.", "known_errors": ["Against 15 barriers of small molecules on Ru, Rh, Ir and NiAl, derived from measurements (three are those of functionals that match molecular beams, one of them RPBE), the mean absolute error was 0.41 eV (46% of the mean size) in rev-vdW-DF2, 0.50 (55%) in r²SCAN+rVV10, 0.35 (39%) in optB88-vdW and 0.16 (18%) in RPBE. On average rev-vdW-DF2 put the 7 from the gas 0.56 eV (77%) too low, the 5 splittings on the surface 0.29 eV (31%) too low and the 3 recombinations 0.28 eV (22%) too high. In rev-vdW-DF2, 29 differences between them of over 0.2 eV (0.87 on average) were 58% off, and 86% had the right sign. So rev-vdW-DF2 missed our pass mark (0.2 eV and 25%, with differences under 50% off and 85% right in sign). RPBE met it. Trends between faces are barely tested. No measured case had a halogen, a precursor or a large ligand, or was on Mo or a silicide.", "In all 26 whole reactions that were checked against tabulated enthalpies (of metal halides, carbonyls and RuO₄), all four methods put the way from the gaseous precursor to the film too far uphill, by a mean 1.6 to 1.9 eV a molecule (47% to 57% of the mean size). Their spread doesn't show this error, and how it's shared among the steps is unknown.", "That check is of clean faces. Among spectators only two values were checked, water's binding among O on Ru and CO's barrier to burning among O on Rh (with 0.44 of a layer, against the measured 0.5), and the mean absolute error was 0.18 eV (20% of the mean size) in rev-vdW-DF2, 0.33 (37%) in r²SCAN+rVV10, 0.18 (21%) in optB88-vdW and 0.27 (30%) in RPBE. These are too few for a pass.", "A lower arrangement may exist. A fragment that is no step's reactant has seldom had such a start.", "Of 161 random states and tops on covered faces, a search twice as long from another seed found one lower by over 0.1 eV for 29 (18%), by 1.12 eV at most, and only a higher one for 25. It found one for 1 of the 2 that had none.", "In 14 random cases with no spin in the narrower cells, VASP's r²SCAN+rVV10 gave the saddles' heights over their two ends within 0.008 eV of this program's on average (1.0% of their mean size), and 0.04 eV at worst."], "outcome": "On the lowest proposed path DFT found no saddle, and its start relaxed straight to the products. The top is no stationary point: DFT relaxed it with its reacting coordinates held where PET-MAD's path was highest, and with springs on any other bond within the adsorbate that was about to part.", "top_above_the_reactants_eV": {"covered": {"rev-vdW-DF2": 0.39, "r²SCAN+rVV10": 0.38, "optB88-vdW": 0.36, "RPBE": 0.94, "range": "0.58 eV, 112% of their mean size (0.03 eV without RPBE)"}}, "top_above_the_free_molecule_eV": {"covered": {"r²SCAN+rVV10": -0.71, "optB88-vdW": -1.15, "RPBE": 0.48, "signs": "differ, but only by RPBE's"}, "clean": {"rev-vdW-DF2": 0.14, "r²SCAN+rVV10": 0.14, "optB88-vdW": 0.07, "RPBE": 1.83}}, "top_above_the_products_eV": {"covered": {"rev-vdW-DF2": 0.73, "r²SCAN+rVV10": 0.77, "optB88-vdW": 0.77, "RPBE": 0.59, "range": "0.18 eV, 25% of their mean size (0.04 eV without RPBE)"}, "clean": {"rev-vdW-DF2": 1.17, "r²SCAN+rVV10": 1.25, "optB88-vdW": 1.15, "RPBE": 1.42}}, "reaction_energy_eV": {"covered": {"r²SCAN+rVV10": -0.39, "optB88-vdW": -0.41, "RPBE": 0.35, "signs": "differ, but only by RPBE's"}}, "rates": {"about": "By transition-state theory, at kT/h over the highest in free energy of the top and the two sides, with no tunnelling, diffusion or count of equivalent paths. Where two fragments meet, a constant is per site, and is to be multiplied by both coverages. The adsorbate's atoms vibrate harmonically on a rigid slab, with imaginary modes and those under 50 cm⁻¹ raised to that, which understates the entropy of what is loosely bound. They leave out the layer's own vibrations and the entropy of its arrangements.", "°C": [200, 300, 400], "forward": {"rev-vdW-DF2_zero_point_change_to_the_top_eV": -0.02, "rev-vdW-DF2_prefactor_over_the_top_at_300_°C_per_s": "2.6e+11", "log10_rate_constant_per_s": {"rev-vdW-DF2": [7.5, 8.2, 8.6], "r²SCAN+rVV10": [7.6, 8.3, 8.7], "optB88-vdW": [7.8, 8.5, 8.9], "RPBE": [1.7, 3.4, 4.6], "range": [6.1, 5.1, 4.3], "range_without_RPBE": [0.3, 0.3, 0.3]}}, "backward": {"rev-vdW-DF2_zero_point_change_to_the_top_eV": 0.0, "rev-vdW-DF2_prefactor_over_the_top_at_300_°C_per_s": "6.5e+11", "log10_rate_constant_per_s": {"rev-vdW-DF2": [4.1, 5.4, 6.4], "r²SCAN+rVV10": [3.6, 5.1, 6.1], "optB88-vdW": [3.6, 5.1, 6.0], "RPBE": [5.6, 6.7, 7.4], "range": [2.0, 1.6, 1.4], "range_without_RPBE": [0.5, 0.3, 0.4]}}, "from_the_gas": {"about": "Of an ideal gas that is trapped at every collision, and then either leaves or takes this step, on 15 sites a nm².", "collisions_per_site_and_s_at_10_Pa": [5000.0, 4500.0, 4200.0], "log10_chance_per_collision": {"rev-vdW-DF2": [0.0, -0.1, -0.4], "r²SCAN+rVV10": [0.0, 0.0, -0.2], "optB88-vdW": [0.0, 0.0, 0.0], "RPBE": [-10.5, -9.4, -8.6], "range": [10.5, 9.4, 8.6], "range_without_RPBE": [0.0, 0.1, 0.4]}}}, "in_rev-vdW-DF2": {"apart": {"Mo(CO)6*": "no bond to the slab", "Mo(CO)5*": "Mo to 2 Si", "CO*": "C to 1 Si"}, "along_the_path": {"top": {"eV_against_the_top_on_the_structures_mesh": 0.0, "parting_Mo1–C10_Å": 2.86, "bonded": "Mo to 1 Si; C to 1 Si"}, "after": {"eV_against_the_top_on_the_structures_mesh": -0.31, "parting_Mo1–C10_Å": 4.08, "bonded": "Mo to 1 Si; C to 1 Si"}}, "at_the_top": {"bonds_to_the_slab_Å": {"Mo1–Si(l)": [2.65], "C10–Si(l)": [1.98]}, "own_bonds_Å": {"Mo1–C2": 2.01, "C2–O3": 1.15, "Mo1–C4": 2.05, "C4–O5": 1.16, "Mo1–C6": 2.05, "C6–O7": 1.15, "Mo1–C8": 2.06, "C8–O9": 1.15, "C10–O11": 1.17, "Mo1–C12": 2.05, "C12–O13": 1.15}, "bader_charge_e": -0.62, "bader_charges_e": {"Mo1": 1.27, "C2": 0.86, "O3": -1.1, "C4": 0.83, "O5": -1.12, "C6": 0.84, "O7": -1.13, "C8": 0.84, "O9": -1.11, "C10": 0.55, "O11": -1.08, "C12": 0.84, "O13": -1.11}, "work_function_eV": {"the_layer_alone": 4.7, "with_it": 5.03}, "wavenumbers_cm-1": "3i 20 26 35 40 62 65 69 73 80 86 89 103 124 144 244 334 343 371 378 389 397 404 413 425 436 472 489 502 507 567 573 600 1841 1946 1951 1973 1978 2043", "structure_Å": "Mo1 0.00 0.00 5.35; C2 0.69 -0.03 7.23; O3 1.14 -0.06 8.29; C4 1.83 -0.77 4.83; O5 2.86 -1.22 4.59; C6 0.69 1.92 5.13; O7 1.10 3.00 5.09; C8 -1.67 0.88 6.18; O9 -2.52 1.42 6.74; C10 -2.54 -0.49 4.14; O11 -3.32 -1.11 4.75; C12 -0.61 -1.95 5.58; O13 -0.90 -3.06 5.69; Si(l) 0.03 -0.26 2.71; Si(l) -2.27 0.10 2.27"}}, "notes": ["Mo(CO)6* is taken as it lands from the gas, with no full bond from its Mo to the slab. A form with one may be much lower, and may be the one in which it lands on another face.", "Some of the clean face's values are from a cell of another width."], "doubts": ["Some of these results are doubtful; see the notes after them."], "notes_on_the_results": {"doubts": ["Mo(CO)6* moves distant atoms of the slab or the layer by up to 1.4 Å, so its energy may include a change of the face itself.", "CO* moves distant atoms of the slab or the layer by up to 1.39 Å, so its energy may include a change of the face itself.", "The top moves distant atoms of the slab or the layer by up to 1.19 Å, so its energy may include a change of the face itself.", "The layer itself may not last. In rev-vdW-DF2 a structure of it in which a copy rose out of contact with the slab lay 0.45 eV lower, and was set aside."]}, "run_times": ["a search for a fragment's layers with the learned potential PET-MAD (151 atoms): 5,990 s on 16 vCPUs (AMD EPYC).", "anneals by molecular dynamics, and relaxations with a learned potential, and not DFT, 2 runs (138 to 140 atoms): 32 to 97 s each on one shared H100.", "relaxations with a learned potential, and not DFT, 2 runs (138 to 140 atoms): 2 s each on one shared H100.", "rev-vdW-DF2 relaxation of a slab in our DFT code, 12 runs (138 to 140 atoms): 125 to 1,508 s each on 16 vCPUs (AMD EPYC, Intel Xeon).", "rev-vdW-DF2 single point on a slab in our DFT code, with a search for lower electronic states, 4 runs (138 to 151 atoms): 54 to 345 s each on 16 vCPUs (AMD EPYC, Intel Xeon).", "a search for a fragment's poses with the learned potential PET-MAD (151 atoms): 2,089 s on 16 vCPUs (AMD EPYC).", "a search for a step's saddles with the learned potential PET-MAD, 2 runs (151 atoms): 2,104 to 3,508 s each on 16 vCPUs (AMD EPYC, Intel Xeon).", "rev-vdW-DF2 search for a saddle and its ends in our DFT code, with the learned potential PET-MAD choosing the steps, 3 runs (151 atoms): 2,211 to 7,775 s each on 16 vCPUs (AMD EPYC, Intel Xeon).", "r²SCAN+rVV10 single point on a slab in our DFT code, with a search for lower electronic states, 2 runs (138 to 151 atoms): 135 to 284 s each on 16 vCPUs (AMD EPYC, Intel Xeon).", "optB88-vdW single point on a slab in our DFT code, with a search for lower electronic states, 2 runs (138 to 151 atoms): 48 to 101 s each on 16 vCPUs (AMD EPYC).", "RPBE single point on a slab in our DFT code, with a search for lower electronic states, 2 runs (138 to 151 atoms): 82 to 87 s each on 16 vCPUs (Intel Xeon).", "rev-vdW-DF2 relaxation of a held top in our DFT code, with the learned potential PET-MAD choosing the steps (151 atoms): 214 s on 16 vCPUs (Intel Xeon).", "rev-vdW-DF2 force constants of an adsorbate by finite differences in our DFT code, 3 runs (151 atoms): 746 to 3,005 s each on 16 vCPUs (AMD EPYC, Intel Xeon)."]}